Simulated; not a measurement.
{"formula": "Rb2RuBr6", "space_group": "Fm-3m", "property": "refractive index and optical absorption", "method": {"name": "r²SCAN+rVV10 by independent particles, moved to HSE06's gap, without excitons, local fields, phonons or spin–orbit coupling", "program": "dft", "known_error": "We have no test on magnets, and in our tests on 54 other crystals with direct gaps over 1.2 eV, it missed the refractive index measured below the gap by 3% on average."}, "notes": ["The onsets share the error of HSE06's gap. In our one test on a magnet of a 4d or 5d metal HSE06's gap was about 2 eV wider than the measured one, and in 44 magnetic insulators of 3d metals it missed by 0.7 eV on average.", "Coordinates of k are in the reciprocal axes of the conventional cell.", "The remaining notes are on the crystal's structure and ground state.", "Without a U, the gap in r²SCAN+rVV10 of a compound with moments on an open d shell can be several times too narrow.", "r²SCAN+rVV10 can choose the wrong magnetic order, or give one to a crystal that really has none."], "caution": "Some of these results are doubtful; see the notes after them.", "structure": {"cell": {"a": 10.33}, "sites": [["Rb", "8c", 0.25, 0.25, 0.25], ["Ru", "4a", 0, 0, 0], ["Br", "24e", 0.2412, 0, 0]], "relaxed_in": "r²SCAN+rVV10", "starting_structure": "a calculated one, made by putting other elements into a structure from the Materials Project or the Crystallography Open Database and relaxing it with the learned potential PET-OMat"}, "values": {"refractive_index_at_long_wavelengths": 2.29, "electronic_permittivity": 5.27, "refractive_index_at_589_nm": 2.08, "abbe_number": null, "onset_of_direct_absorption_at_1_per_μm_eV": 1.62, "onset_above_band_gap_eV": 0.11, "onset_of_direct_absorption_at_10_per_μm_eV": 1.62, "direct_absorption_at_589_nm_per_μm": 0.41, "efficiency_of_an_ideal_solar_cell_0.5_μm_thick_by_direct_absorption_percent": 21.6}, "ground_state": {"method": "r²SCAN+rVV10", "program": "dft", "energy_above_hull_meV_per_atom": 0, "magnetic_order": "ferromagnetic", "kind_of_order_is_decided_in_this_method": false}, "notes_on_the_results": {"notes": ["Every transition is moved up by 1.16 eV, which makes the least direct gap 1.62 eV, as in HSE06. The band gap in HSE06 is 1.51 eV, and without phonons nothing is absorbed between the two.", "The transition across r²SCAN+rVV10's least direct gap, at a point near k = (0.89, 0.5, 0.06), is weak: its Kane energy 2|p|²/m is 0.15 eV, as a mean over polarisations. The first transition at that point whose mean Kane energy is 1 eV or more lies 3.01 eV higher. But absorption is strong just above that gap, so the transition across the least direct gap doesn't describe the edge.", "Up to 9 eV, the mean ε₂, smoothed by 0.1 eV, has peaks of 7.8 at 1.7 eV, 3.7 at 2.6 eV, 4.6 at 4.6 eV and 3.2 at 6.1 eV.", "Light of 589 nm lies above the direct gap, so the index there is the real part of a complex one, which we haven't tested and which can change fast with the wavelength. The mean index rises by 1.3280 from 656 to 486 nm, for an Abbe number of 0.8, which doesn't count, since the crystal absorbs at or near those wavelengths.", "The mean indices, the absorption, its onsets and the efficiency are from n and k averaged over the three principal polarisations, whose permittivities are the eigenvalues of the complex tensor. The electronic permittivity is the mean of those eigenvalues in the static limit, and so needn't be the mean index squared. At 589 nm the three polarisations have indices of 2.01, 2.11 and 2.11, and coefficients 4πk/λ of 0.58, 0.33 and 0.33 per μm. Where the polarisations differ much, a real film or powder can be far from their mean, depending on its grains' size and orientation.", "Sunlight (AM1.5G) offers 28.8 mA/cm² above the band gap of 1.51 eV, of which a film 500 nm thick on a mirror, with no reflection at its front, absorbs 19.6 by direct transitions. With only the radiative loss of a perfect absorber with that gap, a film's efficiency would be 21.6%. That is as uncertain as the absorption near the edge.", "The shift exceeds the gap that it corrects, so the strength of the absorption near the edge is uncertain. Where that absorption is strong, the index is uncertain too, even at long wavelengths. A first run for the transitions at the least direct gap, which isn't listed, settled in another electronic state. It was repeated from the ground state's saved density, and its time includes finding that density again. That density is from an SCF without the optical output, with a smearing of 0.05 eV, starting moments of up to 1.42 μB (the ground state's reach 1.42) and the setting algorithm: direct_min, after 3 other starts had missed the state. The listed iterations are the optical run's alone. In a magnet one shift for all transitions is crude, and those within an ion's own shell, which colour many such crystals, are missing. Its magnetic order, with its orbitals, has less symmetry than the given structure, and so adds to any difference between polarisations. Domains, or warmth, would average that part out.", "The order of its orbitals, or a slight distortion, splits polarisations that the given structure makes alike, so the spread of the onsets is unsure, and the birefringence may owe something to that order.", "The remaining notes are on the crystal's structure and ground state.", "The magnetic order is undecided, since the lowest states are too close to rank with confidence.", "A distortion to a lower symmetry strains the crystal by up to 0.4%, which is averaged out in the structure that is given.", "The ground state leaves out spin–orbit coupling, which is strong on Ru, and can change or remove the moments, and with them the order and any gap."]}, "run_times": {"this_property": ["HSE06 single point with band energies (9 atoms, 3×3×3 k-mesh, bands at 6 k-points, spin-polarised): 14 s on 16 vCPUs (AMD EPYC).", "r²SCAN+rVV10 single point with independent-particle optics (9 atoms, 5×5×5 k-mesh, 93 bands, k·p interpolation between the k-points, spin-polarised): 1.8 min on 4 vCPUs (Intel Xeon).", "r²SCAN+rVV10 single point with independent-particle optics (9 atoms, 5×5×5 k-mesh, 1 k-point for the optics, 18 empty bands, spin-polarised): 2.0 min on 16 vCPUs (Intel Xeon).", "Together these used 43 vCPU-minutes."]}}